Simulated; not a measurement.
{"formula": "Ti3GeO8", "space_group": "C222", "property": "point defect", "of": {"defect": "Ti on Ge's site"}, "method": {"name": "r²SCAN supercell at one k-point, searched from several starting structures in PBEsol, relaxed in VASP, given its energies by single points in our DFT code, corrected for its size, and set against HSE06's band edges", "program": "VASP 6.6.1 for the supercells' structures, with our DFT code for their energies, our DFT code for the band edges and the permittivity, and pydefect 0.10.1 for the correction", "known_error": "This sort of defect wasn't checked systematically, but donors' levels deeper than 0.1 eV were 0.4 eV from measured ones on average, and anion vacancies' 0.6 eV; formation energies were 0.5 eV off for Schottky and Frenkel pairs, nearly all in halides, and a like calculation of neutral oxygen vacancies was 0.8 eV off. All those tests but the oxygen vacancies' had VASP's energies for the supercells, and not our DFT code's. The cells weren't relaxed again in our DFT code, which would usually change the energies only slightly."}, "notes": ["Charges from +4 to −2 were calculated, in a supercell of 72 atoms whose images lie 9.6 Å apart. There, at one mean-value k-point, away from Γ, VASP relaxed 21 defect structures with PBEsol, and then, with r²SCAN, the best at each charge that the defect held. A relaxation stops, often at its first step in the second functional, once it is predicted to gain under 4 meV more in the first or 8 meV in the second, and that gain is counted. One that runs out of steps may have up to 50 meV left. The size correction (after Kumagai and Oba) uses a static permittivity of 21 to 34 by axis.", "Where Ti has a partly filled d or f shell, its levels are less sure, since r²SCAN misplaces such a shell.", "An electron that might trap itself beside it wasn't sought. Only the nearest neighbours are listed, so longer bonds may be left out. In such a compound of Ti, HSE06's gap may be too wide as well as too narrow, and the levels' depths err with it. The edges' error also passes into the formation energies of charged states, and of those with a shallow or localised carrier.", "The remaining notes are on the crystal's structure and ground state.", "The gap in r²SCAN is typically 20 to 30% too narrow, by our tests."], "caution": "Some of these results are doubtful; see the notes after them.", "structure": {"cell": {"a": 5.296, "b": 9.565, "c": 5.297}, "sites": [["Ti", "2a", 0, 0, 0], ["Ti", "4k", 0.25, 0.25, 0.7498], ["Ge", "2c", 0.5, 0, 0.5], ["O", "4g", 0, 0.2047, 0], ["O", "4h", 0, 0.301, 0.5], ["O", "8l", 0.2472, 0.4593, 0.7456]], "relaxed_in": "r²SCAN", "starting_structure": "a calculated one from the Alexandria database"}, "values": {"host_band_gap_eV": 3.96, "stable_charges": null, "transition_levels": [{"charges": "+3/+2", "above_valence_band_eV": null, "below_conduction_band_eV": null}, {"charges": "+2/0", "above_valence_band_eV": null, "below_conduction_band_eV": null}], "formation_energy_with_fermi_level_at_valence_band_top_eV": {"+3": null, "+2": null, "0": -0.39}, "formation_energy_with_fermi_level_in_mid_gap_eV": -0.39, "growth_for_these_energies": {"favours_the_defect": "most", "chemical_potentials_from_elements_at_0_K_eV": {"Ti": -4.53, "Ge": 0.0}, "in_equilibrium_with": ["the phases into which the crystal would decompose, in its place", "solid GeO₂ from the Materials Project", "solid TiO₂ from the Materials Project"]}, "unpaired_electrons": {"+3": null, "+2": 0, "0": 0}}, "ground_state": {"method": "r²SCAN", "program": "our DFT code", "energy_above_hull_meV_per_atom": 30, "magnetic_order": "none"}, "notes_on_the_results": {"notes": ["Its formation energy is below zero at every Fermi level, so either the crystal takes up this defect in bulk, or a competing phase that would limit it isn't listed.", "Aligned by the mean electrostatic potential, HSE06's valence-band top lies 0.69 eV below r²SCAN's, and its conduction-band bottom 0.50 eV above r²SCAN's, whose gap is 2.77 eV with the supercell's settings. Unless it is said below, a deep level stays put while those edges move, so its depth changes by that edge's shift.", "The formation energies and levels are from single points in our DFT code with r²SCAN, at the same k-point, on the structures that VASP relaxed: the perfect cell's and the defect's at charges of +3, +2 and 0, and also as the trapped hole distorts it. The elements' energies are our DFT code's too, as the chemical potentials are. The structures, the spins, the orbitals that decide which states count and the relaxation that follows a capture are VASP's. So are r²SCAN's own gap and band edges above.", "At a charge of 0, it has 6 O at 1.93 to 2.01 Å, where Ge had 6 O at 1.89 Å. At a charge of +3, with one unpaired electron and 84% of the atoms' spin on two O, it has 6 O at 1.83 to 2.19 Å, where Ge had 6 O at 1.89 Å, and lies 0.5 Å off the site, and two O have formed a bond of 1.38 Å.", "These energies put the crystal 30 meV per atom above its competing phases of other formulas, which is within the functional's error, so it is taken as level with them, which narrows the chemical potentials' range or fixes them.", "The closed shell at a charge of +2 came out unstable beside a stable open one, from whose structure it wasn't started. So a lower form or spin of it may have been missed, and its energy and levels aren't settled.", "These numbers aren't settled, and are only for information. With the Fermi level at the valence-band top, the formation energy came out at −1.43 eV at a charge of +2.", "With the Fermi level at the valence-band top, the formation energy is −0.74 eV at a charge of +1. By these runs that charge is never stable.", "O₂ is taken as no richer than at 1000 K and 1 bar, and all else is at 0 K. With the Fermi level near enough to the valence-band top its energy is below zero, so it would form until it had pushed the Fermi level back.", "With two or more holes, this defect may have a lower structure than the search found, since the atoms around it can then bond or move in more ways than were tried. So the values that this is likeliest to change aren't given, and the others are for the structures that were found."]}, "run_times": {"this_property": ["Our DFT code, r²SCAN single point, 6 runs: from 13 s (12 atoms, 72 k-points) to 54 s (72 atoms, 1 k-point, spin-polarised, charged cell) on 4 vCPUs (Intel Xeon), summing to 2.6 min.", "Our DFT code, HSE06 single point with band energies (12 atoms, 90 k-points, bands at 4 k-points): 68 s on 16 vCPUs (AMD EPYC).", "Our DFT code, r²SCAN single point with band energies, 2 runs (12 atoms, 162 k-points): 10 s (bands at 4 k-points) and 33 s (bands at 16 k-points) on 4 vCPUs.", "Our DFT code, r²SCAN DFPT Γ-point phonons, permittivity and Born charges with their ground state (12 atoms, 5×5×5 k-mesh, further k-points of its own for the field's response): 3.0 min on 4 vCPUs (Intel Xeon Platinum 8488C).", "pydefect, finite-size charge corrections, 28 runs: 2 to 3 s each on 4 vCPUs, summing to 65 s.", "Its runs, timed or not, include those on the perfect crystal, and any on an element, but not those behind its hull of competing phases."]}}